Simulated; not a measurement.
{"formula": "Sb2Se3", "space_group": "Pnma", "property": "relaxed structure and ground state", "method": {"name": "optB86b-vdW", "program": "VASP 6.6.1", "in_general": "The crystal is relaxed with density functional theory in VASP, a plane-wave PAW code, using optB86b-vdW, a nonlocal van der Waals functional, with spin. DFT starts from a learned potential's guess (PET-MAD or PET-OMat) where that lies near the starting structure, and from the starting structure too where the guess goes far. A few collinear magnetic orders are tried wherever a moment survives, and the relaxation keeps the starting symmetry unless such an order lowers it. All this is at 0 K, for perfectly ordered crystals, without zero-point energy, spin–orbit coupling or a Hubbard U. VASP gives the energies, forces and stresses, and our own optimiser moves the atoms and the cell, with the stress corrected for the finite cutoff."}, "values": {"volume_Å3_per_atom": 27.47, "density_g_per_cm3": 5.81, "formation_energy_eV_per_atom": -0.256, "band_gap_eV": 0.81, "least_direct_gap_eV": 0.81, "magnetic_order": "none"}, "structure": {"cell": {"a": 11.91, "b": 4.019, "c": 11.477}, "sites": [["Sb", "4c", 0.0233, 0.25, 0.1701], ["Sb", "4c", 0.3518, 0.25, 0.9598], ["Se", "4c", 0.0547, 0.25, 0.6323], ["Se", "4c", 0.2138, 0.25, 0.3028], ["Se", "4c", 0.3712, 0.25, 0.5529]], "relaxed_in": "optB86b-vdW", "starting_structure": "a measured one from the Crystallography Open Database", "before_relaxation": {"space_group": "Pnma", "cell": {"a": 11.68, "b": 3.98, "c": 11.58}, "sites": [["Sb", "4c", 0.0305, 0.25, 0.172], ["Sb", "4c", 0.3522, 0.25, 0.9603], ["Se", "4c", 0.0534, 0.25, 0.6268], ["Se", "4c", 0.2132, 0.25, 0.3065], ["Se", "4c", 0.3698, 0.25, 0.5566]]}}, "measured": ["Measured at an unlisted temperature: a = 11.680 Å, b = 3.980 Å and c = 11.580 Å (Zeitschrift für anorganische und allgemeine Chemie 263, 280, 1953; COD 1537807). The relaxed volume is 2.0% larger. In the measured cell, the relaxed fractional coordinates put every atom within 0.09 Å of its measured place."], "notes_on_the_results": {"notes": ["Relaxed Sb₂Se₃: space group Pnma, 20 atoms in the primitive cell, 27.47 Å³ per atom, 5.81 g/cm³", "Neighbours: Sb1 has 6 Se (3 at 2.72 to 2.73 and 3 at 3.13 to 3.17 Å) [1 more Se at 3.70 Å]. Sb2 has 5 Se (1 at 2.64, 2 at 2.81 and 2 at 3.03 Å) [SbSe₅ square pyramid; 2 more Se at 3.50 Å]. Se1 has 5 Sb (1 at 2.64, 2 at 3.03 and 2 at 3.17 Å). Se2 has 3 Sb (1 at 2.73 and 2 at 2.81 Å). Se3 has 3 Sb (2 at 2.72 and 1 at 3.13 Å, the nearest two 95° apart).", "The strongest bonds, judged by their lengths, form layers, and the shortest contact between those is Se–Se at 3.43 Å.", "Formation energy: −0.256 eV per atom, from rhombohedral Sb (space group R-3m) and trigonal Se (space group P3_121).", "Magnetism: no moments survive from a start with parallel spins.", "Band gap (optB86b-vdW): 0.81 eV, direct, at a point near k = (0, 0, 0.21). Here k is in the reciprocal axes of the conventional cell."]}, "run_times": {"this_calculation": ["VASP, optB86b-vdW single point (20 atoms, 12 k-points, spin-polarised, light settings): 2.9 min on 32 vCPUs (AMD EPYC).", "The learned potential PET-OMat, finite-difference Hessian to precondition DFT's relaxation, 3 runs (20 atoms): 9 to 11 s each on 4 vCPUs (AMD EPYC), summing to 30 s.", "VASP, optB86b-vdW relaxation, 3 runs (20 atoms): from 4.2 min (12 k-points, 3 steps) to 11 min (12 k-points, 9 steps) on 32 vCPUs, summing to 23 min.", "VASP, optB86b-vdW single point with band energies (20 atoms, 40 k-points, bands at 96 k-points): 13 min on 32 vCPUs (AMD EPYC).", "Together these used 21 vCPU-hours."]}}